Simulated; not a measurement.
{"formula": "Ac3Si2S8I", "space_group": "C2/c", "property": "point defect", "of": {"defect": "P on Si's site"}, "method": {"name": "r²SCAN+rVV10 supercell at one k-point, searched from several starting structures in PBEsol, corrected for its size, and set against HSE06's band edges", "program": "VASP 6.6.1, with our DFT code for the band edges and the permittivity, and pydefect 0.10.1 for the correction", "known_error": "Twenty donors' levels were 0.15 eV from measured ones on average, but the seven deeper than 0.1 eV were 0.4 off and the worst 1.4; formation energies were 0.5 eV off for Schottky and Frenkel pairs, nearly all in halides, and a like calculation of neutral oxygen vacancies was 0.8 eV off."}, "notes": ["Charges from +1 to −3 were calculated, in a supercell of 84 atoms whose images lie 11.1 Å apart. There, at one mean-value k-point, away from Γ, VASP relaxed 20 defect structures with PBEsol, and then, with r²SCAN+rVV10, the best at each charge that the defect held. A relaxation stops, often at its first step in the second functional, once it is predicted to gain under 4 meV more in the first or 8 meV in the second, and that gain is counted. One that runs out of steps may have up to 50 meV left. The size correction (after Kumagai and Oba) uses a static permittivity of 10.8 to 12.1 by axis.", "The remaining notes are on the crystal's structure and ground state.", "The gap in r²SCAN+rVV10 is typically 20 to 30% too narrow, by our tests."], "caution": "Some of these results are doubtful; see the notes after them.", "structure": {"cell": {"a": 16.533, "b": 8.113, "c": 11.149, "beta": 98.15}, "sites": [["Ac", "4e", 0, 0.0891, 0.25], ["Ac", "8f", 0.1953, 0.3831, 0.6782], ["Si", "8f", 0.1599, 0.0374, 0.0304], ["S", "8f", 0.0702, 0.1467, 0.5416], ["S", "8f", 0.1457, 0.2379, 0.1461], ["S", "8f", 0.1515, 0.1042, 0.8459], ["S", "8f", 0.2223, 0.4313, 0.4146], ["I", "4e", 0, 0.5155, 0.25]], "relaxed_in": "r²SCAN+rVV10", "starting_structure": "a guess, made by putting other elements into another crystal's structure, and relaxing or resizing it with learned potentials"}, "values": {"host_band_gap_eV": 4.01, "stable_charges": [1, -1, -3], "further_charges_may_be_stable": true, "transition_levels": [{"charges": "+1/-1", "above_valence_band_eV": 2.6, "below_conduction_band_eV": 1.41}, {"charges": "-1/-3", "above_valence_band_eV": 3.35, "below_conduction_band_eV": 0.66}], "formation_energy_with_fermi_level_at_valence_band_top_eV": {"+1": -1.63, "0": 1.25, "-1": 3.56, "-2": 7.0, "-3": 10.25}, "formation_energy_with_fermi_level_in_mid_gap_eV": 0.37, "growth_for_these_energies": {"favours_the_defect": "most", "chemical_potentials_from_elements_at_0_K_eV": {"P": 0.0, "Si": -1.64}, "in_equilibrium_with": ["I₂ gas at 1000 K and 1 bar", "elemental P", "solid Ac₂S₃ (structure by analogy)", "solid AcPS₄ (structure by analogy)"]}, "capture_of_a_carrier": {"charge_before": -1, "captures": "hole", "zero_phonon_line_eV": 2.3, "relaxation_energy_eV": 1.22, "mean_phonon_energy_meV": 20, "huang_rhys_factor": 61.6, "classical_barrier_to_nonradiative_capture_eV": 0.24, "emission_peak_if_radiative_eV": 1.08, "emission_width_at_300_K_eV": 0.61}}, "ground_state": {"method": "r²SCAN+rVV10", "program": "our DFT code", "energy_above_hull_meV_per_atom": 0, "magnetic_order": "none"}, "notes_on_the_results": {"notes": ["Aligned by the mean electrostatic potential, HSE06's valence-band top lies 0.41 eV below r²SCAN+rVV10's, and its conduction-band bottom 0.14 eV above r²SCAN+rVV10's, whose gap is 3.46 eV with the supercell's settings. These values leave out spin–orbit coupling, which narrows the ground state's gap by 0.08 eV. Unless it is said below, a deep level stays put while those edges move, so its depth changes by that edge's shift.", "The level (+1/−1) takes more than one electron at once (negative U), and there the charge 0 lies 0.29 eV higher. The level (−1/−3) takes more than one electron at once, but there the charge −2 lies 0.09 eV higher, so near that a negative U isn't shown.", "At a charge of +1, it has 4 S at 2.03 to 2.06 Å, where Si had 4 S at 2.11 to 2.14 Å. At a charge of −1, it has 3 S at 2.11 Å, where Si had 4 S at 2.11 to 2.14 Å (of which 1 S is now 3.14 Å away), and lies 0.4 Å off the site, and one S atom has moved 1.0 Å away from the defect's site. At a charge of −3, it has 2 S at 2.13 Å, where Si had 4 S at 2.11 to 2.14 Å (of which 2 S are now 3.03 Å away), and lies 0.7 Å off the site, and one S atom has moved 1.4 Å away from the defect's site.", "At a charge of −1 the defect can capture a hole from the valence-band top, which frees 2.30 eV. The atoms then move, by 14.8 amu^½ Å in mass-weighted distance, and give 1.22 eV to phonons, so the emission peaks at 1.08 eV. Of that relaxation, 0.15 eV is the correction for the cell's size, mostly for the ions' polarisation beyond it. The motion and its forces are only those within the cell. By the forces that set off that motion, the phonons' mean energy is 20 meV, and so the Huang–Rhys factor is 62. That makes the band 0.37 eV wide at half its height in the cold, and 0.61 eV at 300 K. The two states' parabolas cross 0.24 eV up, which is the classical barrier to capture without light. Any error in HSE06's gap passes into these energies. This capture is at the level (0/−1), 2.30 eV above the valence-band top and 1.70 eV below the conduction-band bottom. That isn't among the levels above, since the state at a charge of 0 misses being stable by 0.29 eV where it comes nearest. In that state, with one unpaired electron and 69% of the atoms' spin on one P and two S, it has 4 S at 2.10 to 2.20 Å, where Si had 4 S at 2.11 to 2.14 Å. Stiff modes rule the phonons' mean energy, so the Huang–Rhys factor is a lower bound. The hole is taken from its band's edge, though by this method it first traps itself in this crystal, by 0.39 eV, which would lower the zero-phonon line by as much. In our tests in GaN, this method's emission peaks were 0.15 to 0.9 eV too low.", "I₂ is taken as no richer than at 1000 K and 1 bar, and all else is at 0 K. With the Fermi level less than 1.63 eV above the valence-band top, or less than 0.59 eV below the conduction-band bottom, its energy is below zero, so it would form until it had pushed the Fermi level back.", "Only the nearest neighbours are listed, so longer bonds may be left out. HSE06 often makes so wide a gap too narrow, by a few tenths of an eV or, in the widest, by over 2 eV, so levels may lie further from one edge or both than is given, and one just inside the true gap may be missed. The edges' error also passes into the formation energies of charged states, and of those with a shallow or localised carrier."]}, "run_times": {"this_property": ["Our DFT code, r²SCAN single point (28 atoms, 18 k-points): 1.7 min on 4 vCPUs (Intel Xeon).", "Our DFT code, r²SCAN single point (28 atoms, 64 k-points): 20 s on 16 vCPUs (AMD EPYC).", "Our DFT code, r²SCAN single point with band energies, 4 runs (28 atoms): from 19 s (18 k-points, bands at 24 k-points) to 1.9 min (18 k-points, bands at 50 k-points) on 16 vCPUs, summing to 3.4 min.", "Our DFT code, HSE06 single point with band energies (28 atoms, 9 k-points, bands at 1 k-point): 5.7 min on 32 vCPUs (Intel Xeon).", "Our DFT code, r²SCAN DFPT Γ-point phonons, permittivity and Born charges with their ground state (28 atoms, 18 k-points, 144-point k-mesh for the field's response in a reduced basis): 85 min on 16 vCPUs (Intel Xeon).", "pydefect, finite-size charge corrections, 22 runs: 2 to 5 s each on 4 vCPUs, summing to 69 s.", "Its runs, timed or not, include those on the perfect crystal, and any on an element, but not those behind its hull of competing phases."]}}